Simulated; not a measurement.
{"material": "amorphous Ta₆₀Si₄₀ oxide", "nominal_atomic_percent": {"O": 69.7, "Si": 12.12, "Ta": 18.18}, "how_its_cells_were_made": "The learned potential PET-MAD-S 1.6 cooled 6 melts of about 99 atoms (starting temperature 4300 to 4500 K) at 96 to 99 K/ps, with its pressure corrected to DFT's, to 45% of their starting temperature, and then to 300 K in a few ps. VASP, in r²SCAN+rVV10 without spin, then relaxed each glass's atoms and volume at 0 K. Springs kept the hot anions from pairing. So fast a quench leaves more disorder than a real glass has, and the composition may really crystallise or unmix.", "cell": "Number 6 of 6. One cell's values scatter about the glass's.", "atoms_in_the_cell": {"O": 69, "Si": 12, "Ta": 18}, "structure": {"method": "A learned potential's quench, last relaxed in r²SCAN+rVV10 by our DFT code.", "cubic_cell_side_angstrom": 11.26, "positions_angstrom": {"O": [[0.31, 3.04, 11.01], [2.27, 6.57, 1.0], [1.1, 7.11, 7.74], [1.36, 0.25, 3.79], [5.0, 5.77, 3.6], [8.53, 0.87, 0.53], [9.64, 8.65, 8.21], [9.1, 1.75, 9.47], [8.45, 8.08, 10.91], [7.45, 0.7, 5.88], [10.23, 0.94, 4.79], [3.72, 8.75, 8.39], [6.49, 1.04, 10.0], [1.12, 4.65, 8.51], [1.82, 10.71, 8.58], [5.46, 3.42, 2.4], [10.65, 7.52, 5.8], [10.53, 9.73, 4.06], [6.42, 7.21, 1.67], [10.32, 0.36, 2.26], [3.06, 6.37, 5.81], [11.26, 6.57, 10.0], [1.21, 2.57, 5.03], [10.89, 9.46, 10.27], [7.3, 3.36, 5.44], [9.3, 3.3, 0.93], [4.56, 5.46, 0.72], [1.88, 4.93, 3.13], [9.55, 5.96, 0.77], [4.57, 2.14, 0.32], [7.16, 4.78, 0.47], [3.5, 3.41, 4.93], [5.71, 2.39, 7.32], [10.76, 5.66, 3.06], [9.51, 2.22, 6.95], [8.04, 10.16, 3.4], [7.59, 4.14, 7.92], [7.64, 5.1, 3.01], [4.88, 10.11, 6.18], [5.9, 0.85, 2.18], [9.76, 3.86, 4.53], [0.63, 0.58, 0.06], [7.87, 6.73, 8.21], [2.5, 4.33, 10.84], [3.41, 1.68, 2.71], [2.41, 8.82, 10.72], [5.12, 8.47, 10.57], [8.32, 6.1, 5.66], [3.43, 6.58, 9.88], [10.04, 5.7, 7.79], [0.36, 2.09, 8.54], [8.16, 1.74, 3.33], [5.47, 4.91, 6.48], [11.22, 7.92, 1.47], [2.71, 0.5, 6.16], [0.23, 2.8, 2.49], [4.78, 1.22, 4.87], [4.6, 0.24, 8.17], [10.34, 11.16, 8.14], [0.72, 5.34, 5.5], [8.4, 8.93, 5.66], [1.57, 7.65, 3.87], [3.19, 2.35, 9.18], [6.91, 10.03, 1.05], [9.02, 4.73, 9.91], [8.95, 7.63, 3.47], [3.39, 11.21, 10.68], [2.08, 9.03, 6.13], [8.4, 10.5, 9.72]], "Si": [[3.67, 8.17, 9.87], [8.74, 4.64, 0.24], [8.54, 5.29, 8.49], [3.17, 5.7, 11.22], [4.78, 2.02, 1.93], [9.02, 9.11, 4.14], [9.82, 9.96, 9.09], [8.04, 0.75, 10.21], [6.51, 3.7, 6.8], [11.01, 0.0, 3.72], [10.16, 1.52, 8.24], [0.25, 5.99, 8.5]], "Ta": [[5.95, 5.19, 1.94], [9.0, 5.75, 3.97], [10.25, 7.54, 11.23], [4.19, 5.08, 5.12], [1.57, 10.5, 10.37], [3.23, 10.15, 7.14], [10.69, 1.97, 1.09], [0.48, 4.05, 4.19], [6.7, 8.41, 0.34], [1.52, 3.2, 9.61], [2.72, 1.49, 4.53], [5.63, 0.66, 6.36], [8.74, 2.07, 5.19], [9.02, 7.55, 6.78], [7.69, 0.33, 2.21], [1.34, 7.29, 5.84], [1.12, 6.58, 2.48], [4.51, 1.2, 9.9]]}}, "density": {"method": "The volume that VASP's r²SCAN+rVV10 gave after the learned potential's quench.", "known_error": "It was 4% from the measured density (root mean square) in 45 oxide glasses and dense films.", "g_per_cm3": 5.46}, "thermal_conductivity": {"method": "Calculated by the harmonic theory of Allen and Feldman, in r²SCAN+rVV10 without spin, by our plane-wave PAW DFT code. That relaxed the cell's atoms again at its volume, to 0.003 eV/Å, and found its force constants by perturbation theory, at 500 eV and Γ. They were interpolated to 4×4×4 wavevectors, with the long-ranged forces of the Born charges. A mode's diffusivity sums its couplings to the others by the heat flux, and we gave that sum's delta function a Gaussian's standard deviation of 1.3 meV, which is four spacings of the lower half of the modes. The modes have Bose–Einstein statistics, and the structure is frozen at every temperature. Anharmonicity, the long free paths of sound waves, any electrons' heat and a film's interfaces are left out.", "known_error": "It usually reads low, and it failed its check on films. For about 55 bulk oxide glasses at room temperature, it gave a median 0.8 of the measured value, and 0.65 to 1.1 for eight in ten. About a quarter of those were measured as diffusivities, which we multiplied by our own heat capacities. For 19 oxide and nitride films the median was 0.8 too, but that range was 0.5 to 1.6, and it predicted the changes between one laboratory's films no better than assuming none. In–Zn and In–Ga–Zn oxides read 0.45 to 0.75, and no oxide of Hf or Zr could be checked. Other temperatures are nearly unchecked, and the cold values can be much lower still, as Si₃N₄'s was at 100 K.", "cautions": ["Some of these results are doubtful; see the notes after them."], "at_300_k_w_per_m_k": 0.607, "along_x_y_and_z_at_300_k_w_per_m_k": [0.618, 0.624, 0.578], "by_temperature_w_per_m_k": {"100 K": 0.332, "150 K": 0.438, "200 K": 0.511, "250 K": 0.565, "300 K": 0.607, "400 K": 0.666, "500 K": 0.703, "600 K": 0.728}, "notes_on_the_results": {"cautions": ["In this cell, some interpolated modes away from Γ are imaginary, and are left out."]}}, "dielectric_response": {"method": "Perturbation theory in r²SCAN+rVV10 by our DFT code, on a shifted 2×2×2 mesh, with the ions' part from the harmonic modes at Γ. One soft mode can dominate that part in a cell.", "known_error": "These weren't themselves checked against measurements. In 356 oxide cells both constants were a median 2% above those of a method in VASP, whose static constant erred by about 25% against measured oxides. That one was 1.6 to 1.8 times too high for five of nine films with much La or Zr, and only 0.4 to 0.6 of the four highest measured constants, those of Nb₂O₅, SrTa₂O₆, LaLuO₃ and a bismuth borate.", "electronic_dielectric_constant": 3.35, "static_dielectric_constant": 11.8, "mean_born_charges_e": {"O": -2.17, "Si": 3.85, "Ta": 5.76}}, "run_times": ["r²SCAN+rVV10 relaxation, perturbation theory with a field and Allen–Feldman sums in our DFT code (99 atoms): 579 s on 16 vCPUs (AMD EPYC)."]}